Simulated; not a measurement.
{"formula": "Li3CrH2O2", "space_group": "Cmmm", "property": "electric field gradients and quadrupole couplings", "method": {"name": "r²SCAN", "program": "dft", "known_error": "In our tests on 74 crystals, none a known magnet or with a U, 83 quadrupole couplings lay typically 10% from the measured ones, but small ones can be far off, and in four salts with nearly degenerate d orbitals Fe's Mössbauer splittings were mostly 1.6 to 3 times too large."}, "notes": ["The gradients are for atoms at rest. Vzz is the tensor's principal value of largest size. A coupling is the size of eQVzz/h, for the isotope's tabulated quadrupole moment Q (Stone, IAEA, INDC(NDS)-0833, 2021). A site's number counts its element's sites in the structure's order.", "The gradients are those of the magnetic state, whose order, uneven filling of the orbitals or slight distortion can give a site a gradient or an asymmetry that the structure's symmetry forbids. Where it makes a site's atoms differ, the largest is given. An NQR line leaves out the hyperfine field of that order, which would split it.", "Our tests had no ²H. Where water or a CH₃, NH₃ or NH₄ group turns, a measured coupling is an average, and can be far smaller.", "The remaining notes are on the crystal's structure and ground state.", "r²SCAN can choose the wrong magnetic order, or give one to a crystal that really has none."], "caution": "The crystal's structure or ground state is in some doubt; see the notes after the results.", "values": {"sites": {"Li1": {"Vzz_1e21_V_per_m2": 0.27, "asymmetry": 0.14, "Vzz_axis": "along b (towards a neighbouring H)", "isotope": "7Li", "quadrupole_coupling_size_MHz": 0.259, "highest_NQR_line_MHz": 0.13}, "Li2": {"Vzz_1e21_V_per_m2": -0.33, "asymmetry": 0.01, "Vzz_axis": "along b (towards a neighbouring O)", "isotope": "7Li", "quadrupole_coupling_size_MHz": 0.323, "highest_NQR_line_MHz": 0.161}, "Cr": {"Vzz_1e21_V_per_m2": 3.38, "asymmetry": 0.17, "isotope": "53Cr", "quadrupole_coupling_size_MHz": 12.3, "highest_NQR_line_MHz": 6.16}, "O": {"Vzz_1e21_V_per_m2": -2.87, "asymmetry": 0.34, "isotope": "17O", "quadrupole_coupling_size_MHz": 1.78, "highest_NQR_line_MHz": 0.522}, "H": {"Vzz_1e21_V_per_m2": 0.46, "asymmetry": 0.0, "isotope": "2H", "quadrupole_coupling_size_MHz": 0.032, "highest_NQR_line_MHz": 0.024}}}, "structure": {"cell": {"a": 5.75, "b": 7.812, "c": 2.848}, "sites": [["Li", "2a", 0, 0, 0], ["Li", "4f", 0.25, 0.25, 0.5], ["Cr", "2b", 0.5, 0, 0], ["O", "4h", 0.2603, 0, 0.5], ["H", "4i", 0, 0.2717, 0]], "relaxed_in": "r²SCAN", "starting_structure": "a calculated one, made by putting other elements into a structure from the Materials Project or the Crystallography Open Database and relaxing it with the learned potential PET-OMat"}, "ground_state": {"method": "r²SCAN", "program": "dft", "energy_above_hull_meV_per_atom": 0, "magnetic_order": "antiferromagnetic"}, "notes_on_the_results": {"notes": ["The remaining notes are on the crystal's structure and ground state.", "Without a U, the gap in r²SCAN of a compound with moments on an open d shell can be several times too narrow."]}, "run_times": {"this_property": ["r²SCAN single point with electric field gradients (16 atoms, 300 k-points, spin-polarised): 21 s on 16 vCPUs (Intel Xeon)."]}}